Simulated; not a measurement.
{"formula": "K2ZrRe2N6", "space_group": "C2/m", "property": "spin–orbit splittings at the band edges", "method": {"name": "r²SCAN with spin–orbit coupling", "program": "dft", "known_error": "In our tests on 11 semiconductors with no atom heavier than tellurium, r²SCAN's split-off energies were typically 5% under the measured ones (in Carrier and Wei, arXiv:cond-mat/0403409), while its gaps are usually too narrow, and its spin splittings have had only one test against measurement (Sakano et al., arXiv:1205.3005)."}, "notes": ["The bands, and so the gap, were made self-consistent with spin–orbit coupling, with no atom moved.", "The crystal has an inversion, which with time reversal keeps every level twofold, so no band's spins are split.", "Coordinates of k are in the reciprocal axes of the conventional cell."], "structure": {"cell": {"a": 10.489, "b": 6.049, "c": 7.057, "beta": 120.82}, "sites": [["K", "4i", 0.2185, 0, 0.6772], ["Zr", "2a", 0, 0, 0], ["Re", "4i", 0.4359, 0, 0.2812], ["N", "4i", 0.2447, 0, 0.1894], ["N", "8j", -0.0004, 0.2546, 0.7786]], "relaxed_in": "r²SCAN", "starting_structure": "a calculated one from the Alexandria database"}, "values": {"r²SCAN_gap_without_the_coupling_eV": 0.75, "r²SCAN_gap_with_the_coupling_eV": 0.73, "valence_top_at": "Γ", "conduction_bottom_at": "zone-boundary point k = (0.5, 0.5, 0)", "valence_spin_splitting_meV": 0, "valence_spin_splitting_coefficient_α_eV_Å": 0, "conduction_spin_splitting_meV": 0, "conduction_spin_splitting_coefficient_α_eV_Å": 0}, "ground_state": {"method": "r²SCAN", "program": "dft", "energy_above_hull_meV_per_atom": 40, "magnetic_order": "none"}, "notes_on_the_results": {"notes": ["Without the coupling, neither edge is a threefold level that lies clear of the other bands, so no split-off energy is given.", "The remaining notes are on the crystal's structure and ground state.", "At its size, the gap in r²SCAN is typically 20 to 40% too narrow, by our tests, and can be under half the real one."]}, "run_times": {"this_property": ["r²SCAN+SOC single point with band energies (11 atoms, 100 k-points, with a search for the band edges over many further k-points): 16 s on 16 vCPUs (Intel Xeon)."]}}